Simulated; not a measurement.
{"formula": "PbIr2O6", "space_group": "P-31m", "property": "optical response and colour of a metal", "method": {"name": "r²SCAN", "program": "dft", "known_error": "In our tests on 21 metals, its reflectance near 633 nm missed the measured one by 4 percentage points in the median, but by 19 to 28 in copper, TiN and AuAl₂, and in an earlier test by 38 in VN."}, "notes": ["The spectrum is that of independent particles, without local fields or spin–orbit coupling. The free electrons' damping isn't calculated, but taken as 0.1 eV. The transitions between bands are smeared by 0.1 eV, and their lifetimes, which would smooth peaks and dips, are left out.", "A reflectance is a flat surface's at normal incidence, and the colour is that of its mirror reflection in daylight. They and ε are means over polarisations. The film is free-standing and has that mean ε, and the sunlight is AM1.5G. The sphere is far smaller than the wavelength, and a value for a range is a mean over photon energy. The dip is the lowest clear local minimum from 390 to 750 nm, and its place is only rough.", "These are the figures of the magnetic order that is given, and can change much with that order. The plasma energy and colour can be far off if the moments are false.", "The lowest plasmon is taken as the first energy at which ε₁ rises through zero with an ε₂ under 2, or under 5 if that zero is sharp. The strongest peak of energy loss can lie far higher. Over 8 eV ε₁ often grazes zero, so the plasmon can be many eV wide, and another zero could have counted. Its energy hasn't been tested against measurement.", "The remaining notes are on the crystal's structure and ground state.", "Without a U, r²SCAN can turn an insulating oxide or halide with moments into a metal.", "r²SCAN can give a metal moments that are too large, or that the real one lacks, and can choose the wrong order."], "caution": "The crystal's structure or ground state is in some doubt; see the notes after the results.", "values": {"unscreened_plasma_energy_of_free_electrons_eV": 2.05, "least_unscreened_plasma_energy_over_polarisations_eV": 1.89, "polarisation_of_plasmon_and_onset": "across c", "lowest_plasmon_eV": 10.39, "interband_onset_eV": null, "reflectance_percent": {"450 nm": 14, "550 nm": 16, "633 nm": 19, "650 nm": 21}, "permittivity_at_633_nm": {"ε1": 1.2, "ε2": 3.5}, "dip_in_reflectance": {"wavelength_nm": 430, "reflectance_percent": 14}, "interband_ε2": {"0.5 eV": 45, "0.75 eV": 32, "1 eV": 14, "1.25 eV": 5.6, "1.5 eV": 2.9, "2 eV": 3.3, "3 eV": 2.0, "5 eV": 2.8}, "colour_CIELAB": {"L*": 48, "a*": 1, "b*": 4, "C*": 4}, "sunlight_absorbed_by_an_opaque_piece_percent": 62, "daylight_through_a_10_nm_film_percent": 72, "width_of_hyperbolic_range_eV": 0.2, "absorption_of_a_small_sphere_in_water_um2_per_um3": {"400 to 700 nm": 16, "700 to 1350 nm": 20}, "mean_interband_ε2_from_800_to_2500_nm": 19}, "structure": {"cell": {"a": 5.293, "c": 5.017}, "sites": [["Pb", "1a", 0, 0, 0], ["Ir", "2d", "1/3", "2/3", 0.5], ["O", "6k", 0.3783, 0, 0.292]], "relaxed_in": "r²SCAN", "starting_structure": "a calculated one, made by putting other elements into a structure from the Materials Project or the Crystallography Open Database and relaxing it with the learned potential PET-OMat"}, "ground_state": {"method": "r²SCAN", "program": "dft", "energy_above_hull_meV_per_atom": 73, "magnetic_order": "ferromagnetic"}, "notes_on_the_results": {"notes": ["The free electrons' plasma energy is 2.05 eV (2.1 across c and 1.9 along c). The plasmon is given for light polarised across c, where the crystal conducts best. That polarisation's ε₁ first rises through zero at 0.32 eV, but with an ε₂ of 58 that is too damped to count as a plasmon. The lowest zero that is sharp, or has little loss, is the plasmon at 10.39 eV.", "Up to 8 eV, the mean ε₂ of the transitions between bands has 5 peaks, of which the lowest in energy and the most prominent are 51 at 0.6 eV, 4.2 at 3.8 eV, 6.8 at 6.0 eV and 7.7 at 7.6 eV. For light polarised across c, the ε₂ of the transitions between bands is already over 1 at 0.3 eV, the lowest energy that is looked at, so no onset is given. A clear window, in which it stays under 1 just above the plasmon, is looked for only where the plasmon lies under 5 eV.", "At 633 nm, by axis, ε is 1.1 + 2.5i across c and 1.5 + 5.6i along c. Depending on the polarisation, it reflects 15% across c and 28% along c, a contrast of 13 points.", "Between 0.5 and 5 eV, a small sphere of it in water absorbs with its most prominent peak at 1.57 eV, where its cross-section for each volume is 45 μm² per μm³ and ε is −3.2 + 2.6i for the polarisation that absorbs most. The sphere's plasmon needs ε₁ near −3.5 and a small ε₂.", "From 1.41 eV to 1.61 eV the crystal is hyperbolic: ε₁ is negative for one polarisation and positive for another, and in both larger in size than ε₂. The loss matters least at 1.55 eV, where ε is −3.6 + 2.6i across c and 4.8 + 3.6i along c. Its lower end is set by the positive ε₁, and just beyond it ε is 3.2 + 3.2i along c. Its upper end is set by the negative ε₁, and just beyond it ε is −2.4 + 2.5i across c.", "The remaining notes are on the crystal's structure and ground state.", "The Ir ions lie on a symmetry axis and, by a rough count from the net moment, may have their d level partly filled, and no run started from a Jahn–Teller distortion that alternates from ion to ion. So r²SCAN could have missed a gap that needs such a distortion, or an order of the orbitals or charges.", "The moments vanish in a run with spin–orbit coupling, so the magnetic order that is given may exist only without it."]}, "run_times": {"this_property": ["r²SCAN single point with independent-particle optics (9 atoms, 10×10×10 k-mesh, 93 bands, k·p interpolation between the k-points, spin-polarised): 57 s on 16 vCPUs (Intel Xeon)."]}}